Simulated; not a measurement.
{"formula": "CdTe", "space_group": "P6_422", "property": "refractive index and optical absorption", "method": {"name": "r²SCAN+rVV10 by independent particles, moved to HSE06's gap, without excitons, local fields, phonons or spin–orbit coupling", "program": "dft", "known_error": "In our tests on 54 crystals with direct gaps over 1.2 eV, it missed the refractive index measured below the gap by 3% on average, while Abbe numbers were about a quarter too high, and absorption near the edge was often only half the measured."}, "notes": ["If p, d or f levels of Te form a band edge, spin–orbit coupling mixes them, which can shrink the spread between polarisations.", "The remaining notes are on the crystal's structure and ground state.", "A real form can lie above another if it is made at high pressure or temperature. DFT can also misrank two forms, as r²SCAN puts rutile above anatase, and hcp Co above bcc.", "Without spin–orbit coupling, a narrow gap in r²SCAN+rVV10 of a compound of Sb, Te, Hg or Tl can be too wide as well as too narrow."], "caution": "Some of these results are doubtful; see the notes after them.", "structure": {"cell": {"a": 4.526, "c": 10.426}, "sites": [["Cd", "3c", 0.5, 0, 0], ["Te", "3d", 0.5, 0, 0.5]], "relaxed_in": "r²SCAN+rVV10", "starting_structure": "a calculated one from the Materials Project"}, "values": {"refractive_index_at_long_wavelengths": 3.07, "electronic_permittivity": 9.45, "refractive_index_at_589_nm": 3.51, "refractive_index_at_589_nm_by_polarisation": {"across c": 3.41, "along c": 3.71}, "birefringence_at_long_wavelengths": 0.282, "birefringence_at_589_nm": 0.304, "abbe_number": null, "onset_of_direct_absorption_at_1_per_μm_eV": 1.28, "onset_above_band_gap_eV": 0.36, "onset_of_direct_absorption_at_10_per_μm_eV": 2.76, "direct_absorption_at_589_nm_per_μm": 5.1, "efficiency_of_an_ideal_solar_cell_0.5_μm_thick_by_direct_absorption_percent": 21.7}, "measured": ["Measured on CdTe (zincblende, F-43m): electronic permittivity 7.1 (300 K).", "Measured on CdTe (sphalerite, F-43m): electronic permittivity 7.21.", "Measured on CdTe (F-43m): electronic permittivity 7.2 (optical dielectric constant).", "Measured on CdTe (F-43m): refractive index 2.67 (below the gap).", "Measured on CdTe (F-43m): refractive index 2.74 (at 1550 nm).", "Measured on CdTe (F-43m): refractive index 2.67 (infrared).", "Measured on CdTe (F-43m): refractive index 2.67 (at 2000 nm).", "Measured on CdTe (F-43m): refractive index 2.84 (at 1000 nm, 295 K).", "Measured on CdTe (F-43m): refractive index 2.75 (at 1400 nm).", "Measured on CdTe (F-43m): refractive index 2.75 (below the absorption edge)."], "ground_state": {"method": "r²SCAN+rVV10", "program": "dft", "energy_above_hull_meV_per_atom": 72, "magnetic_order": "none"}, "notes_on_the_results": {"notes": ["Every transition is moved up by 0.28 eV, which makes the least direct gap 1.08 eV, as in HSE06. The band gap in HSE06 is 0.92 eV, and without phonons nothing is absorbed between the two.", "The transition across r²SCAN+rVV10's least direct gap, at Γ, is allowed: its Kane energy 2|p|²/m is 4.3 eV, as a mean over polarisations (0.00 across c and 13 along c).", "Some polarisation reaches 1 per μm at 1.11 eV, and at 1.52 eV all of them do, a spread of 0.42 eV. By axis, it is first reached at 1.52 eV across c and 1.11 eV along c.", "Up to 8 eV, the mean ε₂, smoothed, has peaks of 20 at 3.2 eV, 15 at 3.9 eV and 12 at 5.1 eV.", "Light of 589 nm lies above the direct gap, so the index there is the real part of a complex one, which we haven't tested and which can change fast with the wavelength. The mean index rises by 0.4459 from 656 to 486 nm, for an Abbe number of 5.6, which doesn't count, since the crystal absorbs at or near those wavelengths.", "Sunlight (AM1.5G) offers 52.1 mA/cm² above the band gap of 0.92 eV, of which a film 500 nm thick on a mirror, with no reflection at its front, absorbs 37.7. With only the radiative loss of a perfect absorber with that gap, a film's efficiency would be 21.7%.", "Spin–orbit coupling, which is left out, narrows the least direct gap by 0.19 eV, and may move the onsets by as much. The absorption at 589 nm could then be much stronger.", "The onsets share the error of HSE06's gap. In our tests on 27 semiconductors to which it gave under 1 eV, HSE06 missed the measured gap by 0.2 eV on average.", "The remaining notes are on the crystal's structure and ground state.", "The crystal's relaxation began in space group P3_121 with 6 atoms in the primitive cell, and ended within 0.03 Å of the higher symmetry of space group P6_422.", "The crystal lies 72 meV per atom above another structure of this formula, a measured one (COD 9008840) in space group F-43m."]}, "run_times": {"this_property": ["HSE06 single point with band energies (6 atoms, 72 k-points, bands at 1 k-point): 28 s on 16 vCPUs (AMD EPYC).", "r²SCAN+rVV10 single point with independent-particle optics, 2 runs (6 atoms, 243 k-points): 11 s (1 k-point for the optics, 11 empty bands) and 3.5 min (33 empty bands) on 4 vCPUs (AMD EPYC).", "Together these used 22 vCPU-minutes."]}}